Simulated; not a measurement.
{"title": "Selective deposition: AlEt₃ [triethylaluminium] on a layer of the inhibitor SiMe₃(NMe₂) [(dimethylamino)trimethylsilane] on bare Ru(0001)", "layer": {"each_molecule_binds_by": "SiMe₃(NMe₂) → SiC₅H₁₄N* + ½ H₂", "molecules_in_the_full_cell": 3, "molecules_per_nm2": 1.9, "note": "The layer is taken as given here, whether or not it would form and last at a process's temperature."}, "notation": "A star marks what is bound to the surface, and an inhibitor's group is written as its formula in square brackets.", "series": [{"series": "Selective deposition: AlEt₃ [triethylaluminium] on a layer of SiMe₃(NMe₂) [(dimethylamino)trimethylsilane] on each surface", "what_changes": "the surface"}, {"series": "Selective deposition: each precursor on a layer of SiMe₃(NMe₂) [(dimethylamino)trimethylsilane] on bare Ru(0001)", "what_changes": "the precursor"}, {"series": "Selective deposition: AlEt₃ [triethylaluminium] on a layer of each inhibitor on bare Ru(0001)", "what_changes": "the inhibitor"}], "method": {"slab": "The slab was cut from the bulk crystal, with 4 atomic layers. The lowest 2 are held at the bulk's places. Its pattern was then repeated in a wider cell. Learned potentials proposed the layer's packing. For this record DFT relaxed all but the 50 held atoms of the slab's 163 (Ru₁₀₀Si₃C₁₅H₄₂N₃), in a periodic cell of 13.49 by 13.49 Å at 120° (1.57 nm²) that is 27.5 Å high. Those atoms and that height are the full layer's.", "dft": "Plane-wave PAW DFT, with a cutoff of 510 eV (around which the plane waves fade out), a 2×2 mesh of k-points shifted from Γ by 0.5 and 0.5 of a step, Gaussian smearing of 0.2 eV and a dipole correction. Each gas is one molecule in a box, at the same cutoff. Structures were converged on r²SCAN+rVV10's own forces, to 0.05 eV/Å, or at worst 0.1, unless a doubt says otherwise, by our optimiser, in which a learned potential only chooses the next point. Each energy is then a single point with a search for lower electronic states, magnetic ones included. The values in optB88-vdW and rev-vdW-DF2 are such single points on r²SCAN+rVV10's structures, and not those methods' own minima or saddles.", "search": "The structures were proposed by the potential PET-MAD (PET-MAD-S 1.6, learned from r²SCAN without spin), with D3(BJ) added. For binding, the whole precursor was dropped on the layer from up to 32 starts, and the lowest were briefly annealed with the layer. A reaction's own start counts as bound too, unless the potential's way in to it has a hump that would hinder it. A lower start behind such a hump is noted, or listed as a reaction if it binds by over 1.8 eV. Each search's energies count from the lowest, in DFT, of a few forms of the layer alone, among them any lower one that it had itself made. These reactions were searched, unless a note says otherwise: the sort that is fastest on the clean face and up to two others, at the roomiest places that the layer leaves, and the likeliest of a few sorts of attack on the inhibitor. For each, the precursor was lowered into the layer from up to 32 starts, held with its bonds half made, and annealed. The lowest structures were climbed to saddles, or scanned along those bonds. Where the top was low, the precursor was also drawn back out by stages, to look for a higher point on its way in. DFT then converged the best path's top and its products, but didn't follow the path between them. A saddle has a negative curvature in DFT along the reacting bonds, and may have soft unstable motions besides. Where none was reached, the top is a structure that springs held, without the springs' energy, which can lie above or below the true saddle. Where the way in has a top too, the values are for the one whose free energy at 500 K is estimated to be higher, and each rate takes whichever is higher by its own method and temperature. A second learned potential also annealed some of the best structures, and its structure is used where DFT found that clearly lower. A lower pose or path, or another reaction altogether, may exist.", "warnings": "The optimiser's points go through the program's interface for dynamics, which can warn of a trajectory's energy whenever the search jumps to an unrelated structure. A real change of electronic state at a given structure shows against its single point, and is then listed as a doubt.", "states": "All of these are r²SCAN+rVV10's, unless a key names another method. An atom's number is its place in the cell, and a bonded neighbour is any atom within about 1.3 times the sum of the covalent radii, which at a saddle can be a mere contact. Energies count from the surface before the step, with any arriving gas far away. The dipole is the whole cell's, and is positive where its positive end is on top. The room above a site is the mean distance to the inhibitors' nearest heavy atom from points 1.5, 3 and 4.5 Å above it, each counted up to 6 Å. Positions are those of the precursor and the atoms that hold it, with the vacuum along +z.", "rates": "Rates are by transition-state theory, from each named method's energies on r²SCAN+rVV10's structures, with a value for each temperature. The spread is the range of the methods' logarithms. rev-vdW-DF2 and optB88-vdW are close kin, so their agreement shows little. Gases are ideal, with their translation, rigid rotation, symmetry number and spin. Estimated vibrations come from a rule of ours, which turns a gas's rigid motions into soft vibrations and is fitted to calculated ones, so their prefactors are only typical ones. On 919 calculated states, most of them outside that fit, it misses the free energy's thermal part by 12% on average (about 13-fold in a rate at 280 °C), and by far more with bulky ligands, so it's shifted to match a like calculated state where there is one. For a bulky precursor that is bonded or reacting on an insulator's layer, that shift instead comes from fits of ours to how tightly its structure is held, made on about 4,000 calculated states. With each face left out in turn, they miss those states' thermal part by 5% on average (about threefold in a rate at 250 °C). They're less sure in the most crowded states, and at a top that is no saddle. On a conductor's layer the same fits are used, and are less sure, since they were made on insulators. They're corrected there by half of their mean miss on the clean face, for that precursor or else for others. Every site is taken to cover 0.2 nm², to match the calculated one, to ignore its neighbours and to trap each molecule that strikes it while it's empty. Desorption follows from that by detailed balance. “At once” marks a constant over kT/h, about 10¹³ s⁻¹, where this theory fails and no spread is given. A reaction's rate is how fast an unreacted site is converted for good, if that were its only reaction. A product can fall back until its by-product leaves, or until a further step uses it up, which is assumed to take a second. Only the time that a site spends unreacted is counted, so a rate can exceed that step's. The rate includes the wait for a molecule, so it can't exceed the collisions, and methods that all reach that limit may still differ on the barrier. Tunnelling, other conformers and a weakly bound molecule's free gliding are left out, so the spread isn't the whole error. These are single steps on an ideal face, and not rates of growth. An unbonded top on the way in has a loose molecule's estimate, plus 0.14 eV at 500 K, which is the mean excess of six such tops' own vibrations on oxides."}, "known_errors": ["This method's transition states missed our check against measurements: r²SCAN+rVV10 put 18 of 19, mostly of small molecules on silicon and metals, lower against the gas than experiments do, and was off by 0.38 eV on average (76% of their mean size, or 3.7 decades in a rate at 250 °C), and rev-vdW-DF2 by 0.30 eV (59%). A second check judged r²SCAN+rVV10's mean errors by pass marks that we fixed beforehand. Its measurements are mostly of small molecules, and its desorptions mostly of weakly bound ones, near 200 K. The 55 free-energy barriers to desorption from metals were 22% off, mostly too high, which passes, but is no better than guessing one value for all (rev-vdW-DF2 was 30% off, mostly too low, and misses). Without Au and Ag r²SCAN+rVV10's error is 32%, which would miss. The 31 on bare oxides and graphite were 18% off, which passes (rev-vdW-DF2 was 29% off, and misses). The 20 prefactors of desorption were 1.5 decades off, mostly too high, which only just passes, but is no better than guessing one value for all. The 16 free-energy barriers to a first reaction on metals were 26% off, mostly too low, which misses (rev-vdW-DF2 was 26% off, mostly too low, and misses). The 14 free-energy barriers to a layer's decomposition on metals were 51% off, mostly too high, which misses, and is no better than guessing one value for all (rev-vdW-DF2 was 50% off, and misses). The worst was four times too high, in a perfect layer that left its fragments no free site, and 3 more layers gave no value. The 10 chances that a precursor reacts at a collision were 4.2 decades off, too high in 8, which misses, and is no better than guessing one value for all (rev-vdW-DF2 was 4.0 decades off, too high in 8, and misses). About half of those references are our estimates from the dose that saturates a face, whereas the calculation is for its best site. The 12 chances that H₂ or CH₄ reacts at a collision with a metal were 1.6 decades off, too high in 12, which passes (rev-vdW-DF2 was 1.0 decades off, too high in 10, and passes). The 43 full layers' densities were 27% off, which misses. On metals the outcome was right for 42 of 43 molecules that react on heating, and 18 of 27 that leave whole, which misses. Another 5 of its slowest cases hadn't ended. No rate was checked for a precursor of Mo, Ru or Hf, on a native oxide, or for any precursor on a layer.", "The layer is one packing in a small periodic cell, on an ideal slab, and a missing molecule repeats in every cell. A real layer has a range of gaps, and boundaries and dirt, and can spread aside to make room. A co-reactant can also change it, as by hydrolysing a silane's remaining ligands. So these numbers don't say whether a real film grows. No barrier in a layer has been checked against a measurement.", "Forty cases on layers were searched again, from another seed and with twice the effort. In r²SCAN+rVV10, 76 bound states moved by 0.06 eV on average (5% of the binding), and three were lower by 0.2 to 0.9 eV. 126 reactions' tops moved by 0.15 eV (13% of their mean distance from the gas's level): 12 were lower by 0.2 to 1.3 eV, and 14 higher by 0.2 to 1.0. So the fastest rate at 250 °C moved over a hundredfold on 17 of 75 faces. Both searches share their potentials and their rules for sites, and can miss the same path.", "Outside the rates, energies are electronic ones, extrapolated to no smearing, with no zero-point, thermal or entropy terms and no spin–orbit coupling. They hold for this slab and coverage, and the slab's size wasn't varied for this case.", "These are calculated steps on ideal slabs, and no forecast of whether or where a film grows, even where the methods agree. A rule that we built on such steps called 22 of 50 published cases of selective deposition rightly (44%), where always saying “no selectivity” gets 25."], "on_the_full_layer": {"the_layer_alone": {"room_above_the_roomiest_site_Å": 3.2, "work_function_eV": 3.06, "dipole_e_Å": 1.83}, "binding": {"doubts": ["Some of these results are doubtful; see the notes after them."], "value": {"quantity": "adsorption energy of the whole precursor, which is negative where it binds", "eV": {"r²SCAN+rVV10": -0.87, "optB88-vdW": -0.98, "rev-vdW-DF2": -0.71}, "agreement": "The slab's 3 methods with dispersion agree on the sign, and span 0.27 eV, or 31% of r²SCAN+rVV10's value."}, "held_by": "bonding of its Al to an inhibitor's N", "shortest_distances_Å": {"its Al to an inhibitor's N": 2.1}, "height_of_its_Al_above_the_undisturbed_layer's_highest_heavy_atom_Å": 1.3, "bader_charge_of_the_bound_molecule_e": 0.0, "notes_on_the_results": {"doubts": ["The search moved inhibitors by up to 2.7 Å across the face, and the energies include that. No barrier to those moves was calculated, so the layer may block more than this shows."]}}, "reactions": [{"sort": "scission of its Al–Et bond", "equation": "AlEt₃ → AlEt₂* + Et*"}, {"sort": "an attack at the N that anchors the inhibitor, with a ligand going to the face's Ru", "equation": "[C₅H₁₄NSi]* + AlEt₃ → Et* + [C₅H₁₄NSi]AlEt₂*", "outcome": "Its products didn't keep their bonds as DFT relaxed them."}], "not_searched": ["The clean face's reaction AlEt₃ → AlC₄H₉* + C₂H₅* + H*, in which further bonds part too wasn't searched here."], "rates": {"celsius": [150, 250, 350], "gas_pressure_Pa": 10, "log10_collisions_with_a_site_per_second": [4.4, 4.3, 4.3], "the_whole_molecule": {"vibrations": "estimated", "entropy_of_adsorption_J_per_mol_K_at_250_C_and_1_bar": -215, "desorption": {"log10_prefactor_per_second_at_250_C": 19.3, "arrhenius_activation_energy_eV_at_250_C": {"r²SCAN+rVV10": 0.82, "rev-vdW-DF2": 0.65, "optB88-vdW": 0.92}, "log10_rate_constant_per_second": {"r²SCAN+rVV10": [9.6, 11.5, 12.7], "rev-vdW-DF2": [11.5, 13.0, "at once"], "optB88-vdW": [8.3, 10.4, 11.8], "spread": [3.2, 2.6, null]}}, "log10_share_of_sites_taken_if_it_did_not_react": {"r²SCAN+rVV10": [-5.2, -7.1, -8.4], "rev-vdW-DF2": [-7.1, -8.7, -9.7], "optB88-vdW": [-3.9, -6.1, -7.5], "spread": [3.2, 2.6, 2.2]}}, "reactions": [{"equation": "AlEt₃ → AlEt₂* + Et*"}]}}, "on_the_layer_with_one_molecule_missing": {"the_layer_alone": {"room_above_the_roomiest_site_Å": 5.8, "work_function_eV": 3.49, "dipole_e_Å": 1.47}, "binding": {"value": {"quantity": "adsorption energy of the whole precursor, which is negative where it binds", "eV": {"r²SCAN+rVV10": -2.51, "optB88-vdW": -2.11, "rev-vdW-DF2": -2.03}, "agreement": "The slab's 3 methods with dispersion agree on the sign, and span 0.48 eV, or 19% of r²SCAN+rVV10's value."}, "held_by": "bonding of its Al to the face's Ru and bonding of its C to the face's Ru", "shortest_distances_Å": {"its Al to the face's Ru": 2.51}, "height_of_its_Al_above_the_undisturbed_layer's_highest_heavy_atom_Å": -2.6, "bader_charge_of_the_bound_molecule_e": 0.39}, "reactions": [{"sort": "scission of its Al–Et bond", "equation": "AlEt₃ → AlEt₂* + Et*, where the product has changes beyond this equation (1 more C₂H₅ parted from the Al)"}], "not_searched": ["No further reaction was searched, since in the learned potential the precursor reacts freely with the face itself."], "rates": {"celsius": [150, 250, 350], "gas_pressure_Pa": 10, "log10_collisions_with_a_site_per_second": [4.4, 4.3, 4.3], "the_whole_molecule": {"vibrations": "estimated", "entropy_of_adsorption_J_per_mol_K_at_250_C_and_1_bar": -236, "desorption": {"log10_prefactor_per_second_at_250_C": 20.5, "arrhenius_activation_energy_eV_at_250_C": {"r²SCAN+rVV10": 2.42, "rev-vdW-DF2": 1.95, "optB88-vdW": 2.03}, "log10_rate_constant_per_second": {"r²SCAN+rVV10": [-8.4, -2.9, 0.8], "rev-vdW-DF2": [-2.7, 1.7, 4.7], "optB88-vdW": [-3.7, 0.9, 4.0], "spread": [5.7, 4.6, 3.9]}}, "log10_share_of_sites_taken_if_it_did_not_react": {"r²SCAN+rVV10": [0.0, 0.0, 0.0], "rev-vdW-DF2": [0.0, 0.0, -0.6], "optB88-vdW": [0.0, 0.0, -0.2], "spread": [0.0, 0.0, 0.6]}}, "reactions": [{"equation": "AlEt₃ → AlEt₂* + Et*, where the product has changes beyond this equation (1 more C₂H₅ parted from the Al)"}]}}, "run_times": ["annealing of the layer with the learned potential PET-MAD and D3(BJ), 2 runs (142 to 163 atoms): 579 to 764 s each on 16 vCPUs (Intel Xeon).", "search for the precursor's poses on the layer with the learned potential PET-MAD and D3(BJ), 2 runs (164 to 185 atoms): 751 to 1,080 s each on 16 vCPUs (AMD EPYC).", "search for the precursor's reaction in the layer with the learned potential PET-MAD and D3(BJ), 3 runs (164 to 185 atoms): 2,749 to 4,858 s each on 16 vCPUs (AMD EPYC, Intel Xeon).", "r²SCAN+rVV10 relaxation of a molecule in the DFT code, with the learned potential PET-MAD choosing the steps (22 atoms): 40 s on 8 vCPUs (AMD EPYC).", "r²SCAN+rVV10 single point of a molecule in the DFT code, with a search for lower electronic states (22 atoms): 35 s on 8 vCPUs (AMD EPYC).", "r²SCAN+rVV10 relaxation, with the learned potential PET-MAD choosing the steps, 13 runs (142 to 185 atoms): 102 to 2,299 s each on 16 vCPUs (AMD EPYC, Intel Xeon).", "anneals by molecular dynamics, and relaxations with a learned potential, and not DFT, 6 runs (164 to 185 atoms): 120 to 182 s each on one shared H100.", "r²SCAN+rVV10 single point, with a search for lower electronic states, 10 runs (142 to 185 atoms): 1,766 to 5,631 s each on 16 vCPUs (AMD EPYC, Intel Xeon).", "r²SCAN+rVV10 held relaxation, with the learned potential PET-MAD choosing the steps (185 atoms): 889 s on 16 vCPUs (Intel Xeon).", "r²SCAN+rVV10 search for a saddle in the DFT code, with the learned potential PET-MAD choosing the steps, 3 runs (164 to 185 atoms): 549 to 2,878 s each on 16 vCPUs (AMD EPYC, Intel Xeon).", "rev-vdW-DF2 single point, with a search for lower electronic states, 10 runs (142 to 185 atoms): 778 to 3,172 s each on 16 vCPUs (AMD EPYC, Intel Xeon).", "optB88-vdW single point, with a search for lower electronic states, 10 runs (142 to 185 atoms): 786 to 3,563 s each on 16 vCPUs (AMD EPYC, Intel Xeon).", "rev-vdW-DF2 single point of a molecule in the DFT code, with a search for lower electronic states (22 atoms): 35 s on 8 vCPUs (AMD EPYC).", "optB88-vdW single point of a molecule in the DFT code, with a search for lower electronic states (22 atoms): 35 s on 8 vCPUs (AMD EPYC)."]}